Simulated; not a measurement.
{"material": "amorphous Si₆₀Al₄₀ oxynitride with 45% N", "family": "silicate glasses and oxynitrides", "design": {"base": "Si", "second": "Al", "second_percent": 40, "third": null, "third_percent": 0, "fourth": null, "fourth_percent": 0, "nitrogen": 45}, "nominal_atomic_percent": {"Al": 16.2, "N": 26.78, "O": 32.73, "Si": 24.3}, "method": "One cell of this glass, which learned potentials quenched from the melt and DFT then relaxed. One cell's values scatter about the glass's. Springs kept the hot anions from pairing. So fast a quench leaves more disorder than a real glass has, and the composition may really crystallise or unmix. VASP then calculated the cells in r²SCAN+rVV10 at one k-point, without spin. A cell counts as relaxed if no force is over 0.15 eV/Å. A learned potential proposes how the ions follow a strain or a field, and directions in which it slides are pinned. That can leave one cell's modulus a fifth too high. The moduli are Voigt's averages, an upper bound. Neighbours are counted within 1.32 times the cation's usual distance to its three nearest anions, and their means are over the cations. The mean bond length averages each kind of bond's median. The formation energy is from the elements' crystals and molecules, whose runs had their own cutoff and k-meshes, with no correction. The electrons' responses are plain r²SCAN's. The spectrum is of independent electrons on a finer mesh, with the empty bands raised by HSE06's shift. Tauc's line is fitted where α is 30,000 to 200,000 per cm, and no gap is given where it ends well below the cells' lowest transitions. The index is at 633 nm, from ε∞ in a finite field, with that spectrum's dispersion.", "check_against_measurements": {"summary": "Against measurements on dense films and bulk glasses of oxides and oxynitrides, this method's mean error, and its root-mean-square error in a change, were: density 1% low and 5% (45 cases); Young's modulus 18% low and 21% (29 cases); index 1% high and 3% (34 cases); dielectric constant κ 3% low and 37% (76 cases); Tauc gap 13% low and 23% (31 cases, and 1 with no value). Over amorphous materials of all sorts, they were 1% high and 2% for 50 bond lengths, and 1% high and 13% for 53 coordination numbers. No formation energy or thermal conductivity was compared.", "properties": {"density": {"bar": "met", "least_change_taken_as_resolved": "12%"}, "Young's modulus": {"bar": "missed, with an error in a change of 21% (23% among films), against a bar of 11% and 64% for predicting no change", "least_change_taken_as_resolved": "26%"}, "refractive index": {"bar": "missed, with an error in a change of 4.1% among films, against a bar of 3.5% and 19% for predicting no change", "least_change_taken_as_resolved": "7%"}, "dielectric constant κ": {"bar": "missed, with an error in a change of 37% (45% among films), against a bar of 15% and 90% for predicting no change", "least_change_taken_as_resolved": "45%"}, "Tauc gap": {"bar": "missed, with an error in a change of 23%, against a bar of 9% and 39% for predicting no change", "least_change_taken_as_resolved": "26%"}, "mean bond length": {"bar": "missed, with an error in a change of 2.7% among films, against a bar of 2% and 22% for predicting no change", "least_change_taken_as_resolved": "4%"}, "mean coordination number": {"bar": "missed, with an error in a change of 13% (15% among films), against a bar of 10% and 69% for predicting no change", "least_change_taken_as_resolved": "17%"}}}, "atoms_in_the_cell": {"Al": 17, "N": 27, "O": 33, "Si": 24}, "density_g_per_cm3": 2.978, "youngs_modulus_gpa": 163.234, "mean_coordination": 4.146, "mean_bond_length_angstrom": 1.756, "formation_energy_ev_per_atom": -2.126, "static_dielectric_constant": 8.354, "refractive_index": 1.821, "tauc_gap_ev": 4.914, "bulk_modulus_gpa": 121.827, "shear_modulus_gpa": 63.929, "electronic_dielectric_constant": 3.245, "hse06_gap_between_levels_at_gamma_ev": 4.279, "failures": [], "structure_from_the_learned_potential": {"cubic_cell_side_angstrom": 10.451, "positions_angstrom": {"Al": [[0.493, 10.323, 8.579], [0.54, 0.57, 1.306], [0.847, 9.781, 5.715], [7.658, 7.208, 0.982], [0.272, 5.038, 7.367], [9.026, 5.137, 4.795], [4.385, 2.682, 6.358], [5.749, 9.54, 2.215], [6.268, 6.551, 3.572], [5.075, 5.466, 6.309], [7.335, 4.445, 10.305], [5.451, 10.393, 5.22], [7.015, 1.723, 8.323], [3.903, 4.408, 3.622], [9.778, 2.032, 9.834], [6.85, 7.507, 9.015], [2.145, 2.454, 2.08]], "N": [[5.826, 4.153, 0.815], [7.961, 3.325, 8.955], [5.407, 7.038, 5.228], [9.373, 10.272, 6.132], [5.227, 2.125, 7.911], [7.507, 7.944, 7.296], [1.859, 3.201, 3.809], [5.148, 7.196, 9.708], [4.046, 2.84, 2.542], [2.554, 5.675, 3.33], [1.027, 3.968, 8.663], [6.103, 7.55, 2.033], [1.938, 0.393, 4.709], [6.968, 9.303, 4.921], [4.696, 0.147, 3.417], [8.278, 4.311, 1.441], [7.789, 3.894, 4.146], [7.981, 2.39, 6.53], [0.093, 2.501, 1.262], [2.469, 2.48, 6.464], [0.011, 1.64, 7.918], [5.633, 1.878, 5.042], [4.211, 9.373, 6.165], [3.204, 8.491, 3.681], [9.768, 9.678, 1.241], [2.163, 0.592, 2.077], [0.583, 5.371, 5.416]], "O": [[7.83, 6.65, 4.693], [7.243, 10.271, 1.838], [2.646, 1.932, 8.991], [9.639, 9.213, 8.516], [9.517, 9.21, 3.76], [4.055, 10.288, 8.749], [10.445, 2.21, 5.342], [0.485, 5.017, 0.665], [0.657, 0.707, 10.039], [0.793, 6.661, 7.588], [2.643, 5.872, 9.764], [6.558, 4.772, 6.907], [4.656, 9.349, 0.898], [4.297, 4.209, 5.37], [8.327, 0.956, 10.099], [7.3, 0.068, 7.858], [0.682, 8.137, 5.368], [9.061, 4.853, 6.782], [7.64, 6.184, 9.947], [5.659, 4.955, 3.228], [2.777, 3.621, 0.597], [2.886, 6.902, 5.849], [4.202, 5.589, 7.755], [3.075, 7.957, 8.277], [8.168, 1.14, 4.203], [10.227, 4.785, 3.157], [1.733, 9.884, 7.373], [8.947, 7.218, 2.088], [0.988, 7.82, 2.426], [3.386, 7.122, 1.353], [4.658, 1.774, 0.099], [6.537, 2.295, 2.622], [7.599, 8.668, 10.281]], "Si": [[8.241, 10.061, 0.593], [1.722, 4.627, 10.121], [3.343, 9.391, 7.636], [8.458, 10.064, 4.594], [9.52, 1.568, 6.5], [4.486, 3.204, 0.876], [5.158, 1.799, 3.318], [6.983, 7.752, 5.695], [9.943, 4.081, 1.632], [8.423, 9.427, 7.502], [1.622, 2.051, 5.039], [7.37, 2.431, 4.855], [3.773, 6.617, 8.879], [7.838, 3.95, 7.37], [4.774, 7.753, 0.815], [1.253, 4.78, 3.952], [9.944, 8.44, 2.357], [1.599, 2.524, 7.928], [4.18, 1.429, 9.035], [2.485, 7.256, 2.683], [2.894, 10.238, 3.37], [3.887, 7.995, 5.188], [1.265, 6.85, 6.065], [6.922, 3.92, 2.448]]}}, "structure_relaxed_by_dft": {"cubic_cell_side_angstrom": 10.437, "positions_angstrom": {"Al": [[0.493, 10.31, 8.572], [0.524, 0.587, 1.297], [0.853, 9.765, 5.706], [7.646, 7.188, 0.974], [0.255, 5.041, 7.376], [9.018, 5.124, 4.79], [4.399, 2.684, 6.382], [5.737, 9.531, 2.206], [6.269, 6.542, 3.557], [5.079, 5.453, 6.3], [7.327, 4.44, 10.289], [5.448, 10.378, 5.225], [7.028, 1.683, 8.412], [3.896, 4.398, 3.62], [9.749, 2.066, 9.793], [6.84, 7.496, 8.992], [2.133, 2.451, 2.07]], "N": [[5.822, 4.134, 0.809], [8.004, 3.315, 8.957], [5.406, 7.025, 5.219], [9.367, 10.249, 6.115], [5.245, 2.124, 7.939], [7.511, 7.915, 7.283], [1.875, 3.201, 3.805], [5.14, 7.188, 9.685], [4.044, 2.829, 2.544], [2.55, 5.673, 3.319], [1.008, 3.954, 8.671], [6.091, 7.551, 2.024], [1.938, 0.395, 4.698], [6.961, 9.287, 4.911], [4.689, 0.143, 3.413], [8.262, 4.343, 1.446], [7.777, 3.892, 4.137], [7.977, 2.382, 6.516], [0.08, 2.514, 1.259], [2.479, 2.48, 6.464], [0.009, 1.638, 7.896], [5.629, 1.87, 5.046], [4.209, 9.355, 6.163], [3.2, 8.477, 3.674], [9.74, 9.674, 1.209], [2.148, 0.589, 2.065], [0.595, 5.355, 5.423]], "O": [[7.829, 6.64, 4.679], [7.222, 10.273, 1.825], [2.645, 1.933, 8.987], [9.626, 9.202, 8.508], [9.507, 9.204, 3.737], [4.042, 10.265, 8.756], [0.003, 2.205, 5.328], [0.487, 5.03, 0.678], [0.629, 0.729, 10.021], [0.786, 6.66, 7.596], [2.64, 5.858, 9.748], [6.546, 4.748, 6.918], [4.644, 9.351, 0.891], [4.306, 4.195, 5.361], [8.263, 0.966, 10.046], [7.283, 0.057, 7.819], [0.684, 8.121, 5.362], [9.046, 4.833, 6.763], [7.626, 6.175, 9.921], [5.651, 4.953, 3.209], [2.766, 3.615, 0.608], [2.887, 6.884, 5.841], [4.194, 5.572, 7.739], [3.059, 7.938, 8.26], [8.165, 1.14, 4.195], [10.212, 4.776, 3.168], [1.731, 9.875, 7.365], [8.936, 7.207, 2.077], [0.988, 7.835, 2.403], [3.372, 7.128, 1.336], [4.638, 1.751, 0.124], [6.536, 2.292, 2.631], [7.576, 8.656, 10.262]], "Si": [[8.211, 10.051, 0.575], [1.714, 4.621, 10.115], [3.34, 9.375, 7.631], [8.45, 10.049, 4.582], [9.504, 1.564, 6.479], [4.48, 3.191, 0.883], [5.158, 1.793, 3.32], [6.982, 7.739, 5.683], [9.92, 4.09, 1.635], [8.416, 9.405, 7.484], [1.633, 2.051, 5.036], [7.36, 2.43, 4.845], [3.766, 6.605, 8.864], [7.832, 3.92, 7.365], [4.762, 7.752, 0.799], [1.257, 4.775, 3.955], [9.925, 8.44, 2.33], [1.597, 2.518, 7.922], [4.177, 1.419, 9.036], [2.478, 7.252, 2.67], [2.887, 10.227, 3.359], [3.883, 7.982, 5.18], [1.267, 6.837, 6.069], [6.912, 3.919, 2.441]]}}, "run_times": ["melt and quench on the learned potential PET-MAD-S 1.6 (with VASP's single points, to correct its pressure), 6 runs (96 to 104 atoms): 3,154 to 9,317 s each on 4 vCPUs (AMD EPYC, Intel Xeon).", "r²SCAN+rVV10 relaxation in VASP, 6 runs (96 to 104 atoms): 161 to 376 s each on 16 vCPUs (AMD EPYC, Intel Xeon).", "r²SCAN response to a field in VASP, 4 runs (96 to 104 atoms): 766 to 972 s each on 16 vCPUs (AMD EPYC).", "r²SCAN+rVV10 force constants in VASP, 4 runs (96 to 104 atoms): 290 to 667 s each on 16 vCPUs (AMD EPYC).", "r²SCAN+rVV10 elastic constants in VASP, 6 runs (96 to 104 atoms): 404 to 1,845 s each on 16 vCPUs (AMD EPYC).", "HSE06 levels in VASP, 4 runs (96 to 104 atoms): 107 to 151 s each on 16 vCPUs (AMD EPYC, Intel Xeon).", "r²SCAN optical spectrum in VASP, 4 runs (96 to 104 atoms): 411 to 618 s each on 16 vCPUs (AMD EPYC, Intel Xeon)."]}